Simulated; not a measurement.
{"step": "Ir(hfac)* → Ir* + hfac*", "abbreviations": {"hfac": "hexafluoroacetylacetonate, C5HO2F6"}, "face": "Ir(211)", "about": "Part of a network of reactions for the thermal atomic layer deposition of Ir on itself. The slab was cut from the crystal at rev-vdW-DF2's lattice (a = 3.859 Å), and is 8.5 Å thick, with its lowest 50% of atoms held. It has (111) terraces three atoms wide, between (100) steps. In rev-vdW-DF2's tests of this slab with Cl, CO and an adatom, a finer k-mesh than the energies' moved an energy of adsorption by up to 0.008 eV (0.4%), a wider cell (where the site was the same) by 0.009 eV (0.5%), and more held layers by 0.02 eV (1.2%), where the percentages are of those energies' mean size.", "method": "Plane-wave PAW DFT in our DFT code. rev-vdW-DF2 made the structures and vibrations, from starts that learned potentials proposed, and r²SCAN+rVV10, optB88-vdW and RPBE are single points on those structures. optB88-vdW is close kin to rev-vdW-DF2, so their agreement shows little, and RPBE has no dispersion, so it binds large fragments too weakly. A star marks what is adsorbed. Each fragment is alone in its cell on a clean face, where a film that grows is crowded and rough. Energies are electronic, with no zero-point energy unless they say so. The slab is Ir120, with its lowest 60 atoms held, in a cell of 1.82 nm² by 27.5 Å, with a dipole correction. Its k-mesh is 2×2 shifted for structures and 2×2 shifted for energies, which are extrapolated from a Gaussian smearing of 0.2 eV. Each energy had a search for lower electronic states. rev-vdW-DF2's also tested for a magnet, and the other methods have spin only where it found one. Wavenumbers are with the slab held still, so by the reduced mass the stretch of a bond to one of its atoms is too low, by up to about half where that atom is much the lighter. Reactants and products are each at their lowest found, and apart, from runs that aren't among those timed here. Atoms count as bonded within 1.22 times the sum of their covalent radii plus 0.1 Å, and hollows of different stacking aren't told apart.", "search": "The learned potential PET-MAD began 32 scans, and refined the lowest, which it also tried at 24 other places. Another learned potential climbed from 32 copies of the lowest tops. DFT tried 2 of the lowest paths, and a lower one may exist. Moves between sites and conformers are taken to be faster than the step. One calculator jumped between all these structures, which is the likely cause of any warning on its trajectory's energy.", "known_errors": ["Against 15 barriers of small molecules on Ru, Rh, Ir and NiAl, derived from measurements (three are those of functionals that match molecular beams, one of them RPBE), the mean absolute error was 0.41 eV (46% of the mean size) in rev-vdW-DF2, 0.50 (55%) in r²SCAN+rVV10, 0.35 (39%) in optB88-vdW and 0.16 (18%) in RPBE. On average rev-vdW-DF2 put the 7 from the gas 0.56 eV (77%) too low, the 5 splittings on the surface 0.29 eV (31%) too low and the 3 recombinations 0.28 eV (22%) too high. In rev-vdW-DF2, 29 differences between them of over 0.2 eV (0.87 on average) were 58% off, and 86% had the right sign. So rev-vdW-DF2 missed our pass mark (0.2 eV and 25%, with differences under 50% off and 85% right in sign). RPBE met it. Trends between faces are barely tested. No measured case had a halogen, a precursor or a large ligand, or was on Mo or a silicide.", "In all 26 whole reactions that were checked against tabulated enthalpies (of metal halides, carbonyls and RuO₄), all four methods put the way from the gaseous precursor to the film too far uphill, by a mean 1.6 to 1.9 eV a molecule (47% to 57% of the mean size). Their spread doesn't show this error, and how it's shared among the steps is unknown.", "A random 162 steps were searched again on PET-MAD alone, about three times as hard and from another seed. In rev-vdW-DF2 its top was over 0.1 eV lower (about 14% of a typical barrier) in 24, and that much higher in 11. Only 10 of the lower ones were converged saddles that lead to the products, and those were at most 0.5 eV lower.", "As a test of the program alone, VASP made r²SCAN+rVV10 single points on the same structures for 1099 steps of smaller fragments without spin. Its barriers differed from our DFT code's by a mean 0.004 eV (0.6% of their mean size), and by at most 0.03."], "outcome": "The top is a saddle that was converged on DFT's forces, with a negative curvature along its mode. DFT relaxations from its two sides gave the structures before and after it. Those could stop at 0.05 eV/Å, so either may be a shelf and no true minimum.", "top_above_the_reactants_eV": {"rev-vdW-DF2": 0.72, "r²SCAN+rVV10": 0.81, "optB88-vdW": 0.63, "RPBE": 0.69, "range": "0.18 eV, 25% of their mean size (0.18 eV without RPBE)"}, "reaction_energy_eV": {"rev-vdW-DF2": 0.0, "r²SCAN+rVV10": 0.1, "optB88-vdW": -0.02, "RPBE": -0.12, "range": "0.22 eV, of values near zero (0.12 eV without RPBE)", "signs": "differ, but only by RPBE's"}, "rates": {"about": "By transition-state theory, at kT/h over the highest in free energy of the top and the two sides, with no tunnelling, diffusion or count of equivalent paths. Where two fragments meet, a constant is per site, and is to be multiplied by both coverages. The adsorbate's atoms vibrate harmonically on a rigid slab, with imaginary modes and those under 50 cm⁻¹ raised to that, which understates the entropy of what is loosely bound.", "°C": [200, 300, 400], "forward": {"rev-vdW-DF2_zero_point_change_to_the_top_eV": -0.01, "rev-vdW-DF2_prefactor_over_the_top_at_300_°C_per_s": "7.8e+12", "log10_rate_constant_per_s": {"rev-vdW-DF2": [5.3, 6.7, 7.6], "r²SCAN+rVV10": [4.3, 5.9, 6.9], "optB88-vdW": [6.2, 7.4, 8.3], "RPBE": [5.6, 6.9, 7.8], "range": [1.9, 1.5, 1.4], "range_without_RPBE": [1.9, 1.5, 1.4]}}, "backward": {"rev-vdW-DF2_zero_point_change_to_the_top_eV": 0.0, "rev-vdW-DF2_prefactor_over_the_top_at_300_°C_per_s": "3.6e+12", "log10_rate_constant_per_s": {"rev-vdW-DF2": [5.0, 6.3, 7.2], "r²SCAN+rVV10": [5.0, 6.3, 7.3], "optB88-vdW": [5.7, 6.9, 7.7], "RPBE": [3.9, 5.4, 6.5], "range": [1.8, 1.5, 1.2], "range_without_RPBE": [0.7, 0.6, 0.5]}}}, "in_rev-vdW-DF2": {"apart": {"Ir(hfac)*": "Ir to 5 Ir; C to 1 Ir (×3); O to 1 Ir", "Ir*": "Ir to 5 Ir", "hfac*": "O to 1 Ir (×2); C to 1 Ir (×2)"}, "along_the_path": {"before": {"eV_against_the_top_on_the_structures_mesh": -0.6, "parting_Ir1–O2_Å": 2.1, "bonded": "Ir to 5 Ir; C to 1 Ir (×2); O to 1 Ir"}, "top": {"eV_against_the_top_on_the_structures_mesh": 0.0, "parting_Ir1–O2_Å": 3.53, "bonded": "Ir to 5 Ir; C to 1 Ir (×2); O to 1 Ir"}, "after": {"eV_against_the_top_on_the_structures_mesh": -0.06, "parting_Ir1–O2_Å": 3.9, "bonded": "Ir to 5 Ir; O to 1 Ir (×2); C to 1 Ir (×2)"}}, "at_the_top": {"bonds_to_the_slab_Å": {"Ir1–Ir(s)": [2.54, 2.54, 2.59, 2.6, 2.77], "C4–Ir(s)": [2.17], "C6–Ir(s)": [2.14], "O7–Ir(s)": [2.02]}, "own_bonds_Å": {"O2–C3": 1.24, "C3–C4": 1.45, "C4–C6": 1.47, "C6–O7": 1.35, "C6–C8": 1.53, "C8–F9": 1.35, "C8–F10": 1.36, "C8–F11": 1.35, "C3–C12": 1.55, "C12–F13": 1.35, "C12–F14": 1.36, "C12–F15": 1.35}, "bader_charge_e": -0.81, "bader_charges_e": {"Ir1": -0.01, "O2": -1.05, "C3": 0.94, "C4": -0.12, "C6": 0.56, "O7": -0.95, "C8": 1.76, "F9": -0.64, "F10": -0.61, "F11": -0.64, "C12": 1.75, "F13": -0.61, "F14": -0.63, "F15": -0.63}, "work_function_eV": {"clean": 5.53, "with_it": 5.62}, "d_band_centre_of_the_bonded_atoms_when_clean_eV": -2.05, "largest_move_of_a_slab_atom_Å": 0.14, "wavenumbers_cm-1": "34i 21 35 44 59 66 89 104 107 127 141 152 202 204 227 236 301 327 377 405 429 472 495 507 543 565 618 678 702 731 776 832 890 1006 1050 1066 1083 1110 1124 1174 1194 1227 1370 1572 3076", "structure_Å": "Ir1 0.00 0.00 0.73; O2 3.22 -0.39 2.14; C3 3.10 0.77 2.56; C4 3.93 1.90 2.21; H5 3.72 2.83 2.75; C6 5.33 1.65 1.83; O7 5.78 0.39 1.67; C8 6.35 2.54 2.55; F9 7.60 2.39 2.06; F10 6.40 2.20 3.86; F11 6.03 3.85 2.48; C12 1.98 1.05 3.59; F13 2.51 1.25 4.82; F14 1.28 2.17 3.25; F15 1.10 0.03 3.67; Ir(s) -0.07 1.43 -1.36; Ir(s) 0.49 -1.35 -1.36; Ir(s) 2.31 0.48 -0.71; Ir(s) -2.32 0.92 0.03; Ir(s) -1.77 -1.77 0.03; Ir(s) 4.24 2.28 0.10; Ir(s) 4.81 -0.45 0.11"}}, "notes": ["Whatever has over nine atoms other than H is in a wider cell than the rest. Each energy is taken against its own cell's clean slab."], "run_times": ["a search for a fragment's poses with the learned potential PET-MAD (135 atoms): 1,848 s on 16 vCPUs (AMD EPYC).", "a search for a step's saddles with the learned potential PET-MAD (135 atoms): 1,345 s on 16 vCPUs (AMD EPYC).", "rev-vdW-DF2 search for a saddle and its ends in our DFT code, with the learned potential PET-MAD choosing the steps, 2 runs (135 atoms): 1,687 to 1,782 s each on 16 vCPUs (AMD EPYC).", "rev-vdW-DF2 relaxation of a slab in our DFT code (120 atoms): 117 s on 16 vCPUs (AMD EPYC).", "rev-vdW-DF2 single point on a slab in our DFT code, with a search for lower electronic states, 3 runs (120 to 135 atoms): 104 to 985 s each on 16 vCPUs (AMD EPYC, Intel Xeon).", "r²SCAN+rVV10 single point on a slab in our DFT code, with a search for lower electronic states, 2 runs (120 to 135 atoms): 311 to 390 s each on 16 vCPUs (AMD EPYC).", "optB88-vdW single point on a slab in our DFT code, with a search for lower electronic states, 2 runs (120 to 135 atoms): 120 to 141 s each on 16 vCPUs (AMD EPYC).", "RPBE single point on a slab in our DFT code, with a search for lower electronic states, 2 runs (120 to 135 atoms): 76 to 91 s each on 16 vCPUs (AMD EPYC).", "searches for saddles and their ends with a learned potential, and not DFT (135 atoms): 48 s on one shared H100.", "rev-vdW-DF2 force constants of an adsorbate by finite differences in our DFT code, 3 runs (135 atoms): 1,426 to 2,621 s each on 16 vCPUs (AMD EPYC, Intel Xeon)."]}